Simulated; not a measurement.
{"material": "amorphous Ti₀.₈Zr₀.₂O₂ on SiGe₃", "family": "amorphous insulators on silicon, germanium and other cubic channels", "design": {"channel": "SiGe3", "host": "Ti", "guest": "Zr", "share": 0.2, "nitrogen": 0}, "what": "one cell of amorphous Ti₀.₈Zr₀.₂O₂", "formula": "Ti28Zr7O70", "method": "Quenched from the melt with the learned potential PET-MAD, which also gave the vibrations, and relaxed with its cell in r²SCAN (our DFT code). The gap with vibrations is from one snapshot, so its difference from the gap at rest is noisy. A gap is at Γ. It passes over one filled level for every 20 anions, and up to as many empty ones that are spread over fewer than ten atoms. The number of empty levels that are passed over is 0 in r²SCAN, 0 in HSE06, and in dielectric-dependent PBE0 0 at rest and 1 in the snapshot. So those four gaps may not all end on the same level. With no empty level passed over in each, and the same filled ones, the gaps would be 3.36, 4.55, 5.08 and 4.81 eV. Our DFT code is version 0.2.0, and VASP is version 6.6.1, in our patched build r10. PET-MAD gives forces in two ways, as the gradient of its energy and by a quicker direct prediction, which needn't agree with it. This cell was quenched with the gradient, and the glasses in the method's own check against measurements with the direct forces. The optical permittivity is from r²SCAN in VASP.", "check_against_measurements": {"summary": "This method failed its check, against internal photoemission from one group on 12 channels and photoemission from seven groups on silicon. Between channels, a change in the insulator's conduction edge over the channel's valence edge was 0.68 eV off (root mean square), where 0.5 was allowed and predicting no change gives 0.70. A change of insulator was 0.69 eV off for electrons, against 0.64, and 0.87 for holes, against 0.92. Without silica, both were about twice as far off as predicting no change. Against internal photoemission, the conduction edges of insulators other than silica lay 0.5 eV too low on silicon, on average, and 0.5 eV too high on germanium. Barriers for holes were 0.7 eV too high on average, and Al₂O₃'s and HfO₂'s on silicon 0.9 to 2.3 eV too high. Nine of the alloy channels weren't compared, SiGe among them. The channel's gap, which the barrier for electrons subtracts, is unchecked, as are the density, the permittivity and the bonds.", "properties": {}}, "caveats": ["By our own rule, a cell is partly crystallised if its cations' strongest Bragg peak is over half a perfect crystal's. Glassy ones have 0.15 to 0.4 of it, and some lie between.", "The hybrid's gaps of these glasses can miss those of real films by about 2 eV either way. Silica's is 9.9 eV against a measured 8.9 (Afanas'ev and Stesmans, 2000)."], "quench_ps": 14.4, "partly_crystallised": false, "density_g_cm3": 3.602, "optical_permittivity_zz": 4.429, "gap_ev": {"r2scan": 3.357, "hse06": 4.55, "dielectric_dependent_pbe0": 5.085, "dielectric_dependent_pbe0_with_vibrations": 4.884}, "cations": {"Ti": {"anions_around": 5.25, "median_bond_angstrom": 1.913}, "Zr": {"anions_around": 6.429, "median_bond_angstrom": 2.13}}, "largest_force_left_ev_angstrom": 0.037, "structure_from_learned_potential": {"lattice_angstrom": [[11.289, 0.0, 0.0], [0.0, 11.289, 0.0], [0.0, 0.0, 11.289]], "sites_fractional": [["O", 0.9824, 0.0527, 0.0398], ["Ti", 0.7599, 0.1344, 0.7578], ["Ti", 0.173, 0.8798, 0.7881], ["O", 0.7412, 0.9198, 0.4396], ["Ti", 0.3945, 0.4493, 0.6621], ["O", 0.1155, 0.2544, 0.8679], ["O", 0.0075, 0.5948, 0.5334], ["Ti", 0.2918, 0.0936, 0.5253], ["O", 0.4799, 0.4272, 0.8095], ["O", 0.6397, 0.3625, 0.944], ["Ti", 0.6641, 0.8445, 0.5686], ["O", 0.8507, 0.8898, 0.1767], ["O", 0.2686, 0.7176, 0.4424], ["Ti", 0.2549, 0.6864, 0.0441], ["O", 0.3196, 0.9253, 0.7284], ["O", 0.7164, 0.8481, 0.0043], ["O", 0.7518, 0.6496, 0.2691], ["O", 0.2872, 0.9334, 0.4842], ["O", 0.9379, 0.7616, 0.3812], ["Ti", 0.1081, 0.1306, 0.9868], ["O", 0.5531, 0.181, 0.0275], ["O", 0.7764, 0.8088, 0.6699], ["Ti", 0.2996, 0.6095, 0.3002], ["O", 0.9425, 0.6948, 0.7793], ["O", 0.8329, 0.1669, 0.6124], ["O", 0.7638, 0.1091, 0.0627], ["O", 0.2902, 0.5507, 0.1446], ["Zr", 0.1529, 0.4399, 0.8856], ["O", 0.3049, 0.5613, 0.9188], ["O", 0.9614, 0.5045, 0.2414], ["O", 0.3655, 0.6066, 0.6433], ["Ti", 0.7943, 0.4037, 0.8826], ["Zr", 0.4956, 0.0231, 0.7398], ["Zr", 0.9184, 0.9267, 0.3382], ["O", 0.4561, 0.6714, 0.3058], ["O", 0.3898, 0.3578, 0.0032], ["O", 0.1696, 0.0383, 0.8657], ["O", 0.2777, 0.3518, 0.7627], ["Zr", 0.3489, 0.7955, 0.594], ["O", 0.1685, 0.5274, 0.3779], ["Ti", 0.8372, 0.9781, 0.0166], ["O", 0.1795, 0.1439, 0.6306], ["O", 0.3887, 0.7658, 0.0259], ["O", 0.327, 0.9893, 0.2604], ["O", 0.0746, 0.3005, 0.4246], ["O", 0.4353, 0.2393, 0.2101], ["Ti", 0.6973, 0.2561, 0.0674], ["Ti", 0.2357, 0.1927, 0.7733], ["O", 0.5353, 0.4304, 0.5859], ["O", 0.5088, 0.8755, 0.6209], ["Ti", 0.3765, 0.3898, 0.1746], ["Ti", 0.9405, 0.266, 0.5042], ["O", 0.8284, 0.254, 0.838], ["O", 0.5297, 0.9093, 0.8712], ["Ti", 0.9677, 0.4698, 0.0848], ["Zr", 0.8994, 0.5933, 0.3794], ["O", 0.6218, 0.4849, 0.3738], ["Ti", 0.4947, 0.2597, 0.9083], ["O", 0.2278, 0.7502, 0.2104], ["O", 0.3857, 0.1495, 0.8369], ["Ti", 0.9936, 0.6912, 0.933], ["Zr", 0.9248, 0.5282, 0.6852], ["O", 0.1575, 0.7766, 0.9191], ["O", 0.2727, 0.419, 0.5456], ["O", 0.8285, 0.3448, 0.4139], ["Ti", 0.2177, 0.3665, 0.3873], ["Ti", 0.236, 0.8769, 0.3242], ["O", 0.5981, 0.6978, 0.5219], ["O", 0.6048, 0.1694, 0.7915], ["Ti", 0.46, 0.5133, 0.943], ["O", 0.9525, 0.481, 0.8805], ["O", 0.3757, 0.4558, 0.3281], ["Ti", 0.3054, 0.154, 0.2322], ["Ti", 0.7439, 0.0813, 0.4971], ["O", 0.8896, 0.094, 0.4134], ["Ti", 0.5475, 0.7879, 0.9725], ["Ti", 0.5776, 0.5999, 0.2387], ["Ti", 0.8943, 0.8611, 0.7748], ["O", 0.2214, 0.1299, 0.0944], ["O", 0.4225, 0.1212, 0.6003], ["O", 0.8164, 0.0036, 0.8395], ["O", 0.2307, 0.3203, 0.2258], ["Ti", 0.6357, 0.545, 0.5292], ["O", 0.9564, 0.3621, 0.6251], ["O", 0.6748, 0.2937, 0.2192], ["Ti", 0.7726, 0.7457, 0.1283], ["O", 0.7596, 0.4909, 0.7543], ["O", 0.2835, 0.1936, 0.3989], ["O", 0.0258, 0.9165, 0.7139], ["O", 0.1906, 0.7548, 0.6678], ["Ti", 0.6771, 0.3247, 0.3696], ["O", 0.8739, 0.6456, 0.0468], ["O", 0.6697, 0.0177, 0.6373], ["O", 0.08, 0.3679, 0.0485], ["O", 0.1142, 0.5231, 0.7277], ["O", 0.6375, 0.1846, 0.4403], ["O", 0.0931, 0.9454, 0.3226], ["O", 0.5507, 0.6457, 0.9009], ["Zr", 0.1809, 0.5851, 0.5637], ["O", 0.9382, 0.8455, 0.9386], ["O", 0.6063, 0.7196, 0.127], ["O", 0.5172, 0.5003, 0.1241], ["O", 0.7953, 0.5511, 0.5315], ["O", 0.8296, 0.3787, 0.0544], ["O", 0.0965, 0.5886, 0.015]]}, "structure_after_r2scan": {"lattice_angstrom": [[11.563, -0.136, -0.13], [-0.136, 10.946, 0.002], [-0.13, 0.002, 11.288]], "sites_fractional": [["O", 0.979, 0.0658, 0.0361], ["Ti", 0.7542, 0.1341, 0.7524], ["Ti", 0.1727, 0.8864, 0.7924], ["O", 0.7307, 0.9114, 0.4454], ["Ti", 0.3903, 0.4459, 0.6639], ["O", 0.107, 0.2545, 0.845], ["O", 0.0135, 0.5897, 0.5209], ["Ti", 0.2994, 0.0985, 0.526], ["O", 0.4752, 0.4394, 0.8168], ["O", 0.6443, 0.3683, 0.9394], ["Ti", 0.6603, 0.8403, 0.5791], ["O", 0.8552, 0.8871, 0.1741], ["O", 0.269, 0.7182, 0.4421], ["Ti", 0.2539, 0.6878, 0.0457], ["O", 0.3204, 0.9307, 0.7348], ["O", 0.723, 0.8404, 0.9995], ["O", 0.7572, 0.6285, 0.2598], ["O", 0.29, 0.9356, 0.4852], ["O", 0.9263, 0.756, 0.3811], ["Ti", 0.097, 0.1599, 0.991], ["O", 0.5544, 0.1851, 0.028], ["O", 0.7775, 0.8157, 0.6769], ["Ti", 0.3081, 0.6109, 0.3026], ["O", 0.9455, 0.6967, 0.7742], ["O", 0.8264, 0.168, 0.6082], ["O", 0.7623, 0.1084, 0.0654], ["O", 0.2956, 0.549, 0.1441], ["Zr", 0.1487, 0.4389, 0.8711], ["O", 0.2952, 0.5629, 0.916], ["O", 0.9697, 0.4937, 0.2323], ["O", 0.3598, 0.6071, 0.6453], ["Ti", 0.7898, 0.4115, 0.873], ["Zr", 0.4944, 0.0239, 0.744], ["Zr", 0.92, 0.9244, 0.3388], ["O", 0.4602, 0.6763, 0.3154], ["O", 0.3993, 0.3631, 0.0079], ["O", 0.1704, 0.0452, 0.8688], ["O", 0.278, 0.3538, 0.7685], ["Zr", 0.3439, 0.798, 0.6017], ["O", 0.1744, 0.525, 0.3723], ["Ti", 0.8393, 0.9811, 0.0148], ["O", 0.1879, 0.1404, 0.6292], ["O", 0.3916, 0.7571, 0.0296], ["O", 0.3193, 0.984, 0.2582], ["O", 0.0736, 0.292, 0.4215], ["O", 0.4315, 0.2333, 0.2081], ["Ti", 0.6969, 0.2599, 0.0648], ["Ti", 0.2357, 0.1829, 0.7761], ["O", 0.5277, 0.4213, 0.5964], ["O", 0.5063, 0.8686, 0.6291], ["Ti", 0.381, 0.3908, 0.1789], ["Ti", 0.9386, 0.2621, 0.4924], ["O", 0.8251, 0.2631, 0.8289], ["O", 0.5308, 0.9162, 0.8827], ["Ti", 0.9716, 0.4589, 0.0794], ["Zr", 0.8977, 0.5771, 0.3729], ["O", 0.6249, 0.4822, 0.396], ["Ti", 0.4979, 0.2674, 0.907], ["O", 0.2277, 0.7478, 0.2109], ["O", 0.3902, 0.1534, 0.8378], ["Ti", 0.9914, 0.6854, 0.9309], ["Zr", 0.9256, 0.5297, 0.6707], ["O", 0.1565, 0.7775, 0.9225], ["O", 0.2682, 0.4133, 0.5457], ["O", 0.8393, 0.357, 0.3993], ["Ti", 0.2168, 0.3611, 0.3838], ["Ti", 0.2304, 0.8738, 0.3286], ["O", 0.606, 0.6783, 0.5577], ["O", 0.6061, 0.1726, 0.7939], ["Ti", 0.4468, 0.5248, 0.9492], ["O", 0.9447, 0.4851, 0.8693], ["O", 0.3773, 0.4534, 0.3336], ["Ti", 0.3, 0.1513, 0.2272], ["Ti", 0.7376, 0.0782, 0.4948], ["O", 0.884, 0.093, 0.4144], ["Ti", 0.5523, 0.7922, 0.9852], ["Ti", 0.582, 0.6022, 0.2538], ["Ti", 0.9006, 0.8662, 0.7754], ["O", 0.2166, 0.1328, 0.0871], ["O", 0.4296, 0.1272, 0.6005], ["O", 0.8184, 0.0084, 0.8397], ["O", 0.2323, 0.3204, 0.2216], ["Ti", 0.653, 0.5286, 0.5764], ["O", 0.953, 0.3596, 0.6174], ["O", 0.6709, 0.3162, 0.2102], ["Ti", 0.7756, 0.7403, 0.1259], ["O", 0.7467, 0.4929, 0.7298], ["O", 0.2854, 0.1938, 0.3951], ["O", 0.0294, 0.9241, 0.7155], ["O", 0.1878, 0.757, 0.6676], ["Ti", 0.6841, 0.3333, 0.3638], ["O", 0.8773, 0.6391, 0.0435], ["O", 0.6629, 0.0204, 0.637], ["O", 0.071, 0.338, 0.0367], ["O", 0.1101, 0.5223, 0.7198], ["O", 0.6419, 0.187, 0.4305], ["O", 0.0898, 0.942, 0.3263], ["O", 0.5576, 0.6493, 0.9131], ["Zr", 0.1814, 0.5815, 0.5577], ["O", 0.9404, 0.8459, 0.9384], ["O", 0.6115, 0.7349, 0.1455], ["O", 0.5182, 0.5079, 0.1372], ["O", 0.805, 0.554, 0.5267], ["O", 0.8318, 0.3777, 0.0435], ["O", 0.0941, 0.5763, 0.0108]]}, "run_times": ["r²SCAN and HSE06 on the channel's crystal in our DFT code (8 atoms): 227 s on 16 vCPUs (AMD EPYC).", "melt and quench of the insulator on the channel with PET-MAD, 10 runs (224 atoms): 1,045 to 4,092 s each on 16 vCPUs (AMD EPYC).", "r²SCAN relaxation of the stack in our DFT code, 10 runs (224 atoms): 155 to 643 s each on 16 vCPUs (AMD EPYC, Intel Xeon).", "melt, quench and vibrations of the glass with PET-MAD, on its energy's gradient, 6 runs (105 atoms): 2,030 to 4,147 s each on 4 vCPUs (AMD EPYC, Intel Xeon).", "r²SCAN relaxation of the glass in our DFT code, 6 runs (105 atoms): 152 to 513 s each on 16 vCPUs (AMD EPYC, Intel Xeon).", "levels of the glass in our DFT code, once with HSE06 and twice with dielectric-dependent PBE0, 6 runs (105 atoms): 256 to 334 s each on 16 vCPUs (AMD EPYC)."]}